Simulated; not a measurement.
{"formula": "PdGeS3", "space_group": "C2/m", "property": "vacancy", "of": {"defect": "Pd vacancy", "charge": 0}, "method": {"name": "r²SCAN+rVV10 supercell, relaxed in a fixed cell", "program": "dft", "known_error": "In 25 pure metals the vacancy's energy was 0.3 eV from the measured one on average and up to 1.1 eV off, and five vacancies other than O's in compounds with a gap were 0.2 to 1.1 eV too low; no alloy or metallic compound was checked, and of magnetic compounds only two oxides, whose O vacancies were 0.3 and 0.9 eV too high."}, "notes": ["It is in a supercell of 60 atoms that repeats every 10.4 Å.", "In the compound the chemical potential of Pd is at most its element's, and wherever it is lower, the vacancy costs less by as much.", "Only the neutral defect was calculated, though in a crystal with a gap a charged one may cost less.", "The remaining notes are on the crystal's structure and ground state.", "The gap in r²SCAN+rVV10 is typically 20 to 30% too narrow, by our tests."], "caution": "Some of these results are doubtful; see the notes after them.", "values": {"formation_energy_with_its_atom_put_in_its_element_eV": 2.93, "element_as": "fcc Pd (space group Fm-3m, ferromagnetic in r²SCAN+rVV10, unlike the real metal; the moments lower that metal by about 10 meV per Pd atom)", "change_of_net_moment_muB": 0.0}, "structure": {"cell": {"a": 14.185, "b": 3.462, "c": 9.102, "beta": 106.76}, "sites": [["Pd", "4i", 0.1137, 0, 0.4724], ["Ge", "4i", 0.4145, 0, 0.1917], ["S", "4i", 0.1289, 0, 0.9679], ["S", "4i", 0.3227, 0, 0.3543], ["S", "4i", 0.4221, 0, 0.7073]], "relaxed_in": "r²SCAN+rVV10", "starting_structure": "a calculated one from the Materials Project"}, "ground_state": {"method": "r²SCAN+rVV10", "program": "dft", "energy_above_hull_meV_per_atom": 0, "magnetic_order": "none"}, "notes_on_the_results": {"notes": ["With no atom moved, it would take 3.24 eV in a run without spin, and perhaps far less with spin. In the unrelaxed cell, electrons or holes crowd the bands, for which our own rough estimate has taken 0.17 eV off. Without such corrections, relaxing gains 0.48 eV.", "Relaxing moves the nearest atoms: 4 S by 0.04 to 0.44 Å inwards. The only distance that shortens by 0.4 Å or more, to under 3.6 Å, is S–S, from 3.11 to 2.10 Å.", "The crystal's gap in r²SCAN+rVV10 is 1.33 eV, and the vacancy leaves no level deep in it, and no free electrons or holes. Its empty levels lie down to about 0.2 eV under the conduction band.", "A learned potential (PET-OMat) gave DFT its first guess. It also pushed the atoms around this vacancy to look for other minima, and the lowest that it reached in that way led DFT to a higher form. Three further starting structures for DFT had a new bond between two of the vacancy's anions. One of those gave the lowest form. Also relaxed: the same site from its first guess, 0.12 eV higher (its largest move is Pd's 0.10 Å); the same site from a pushed guess, 0.54 eV higher (its largest move is Pd's 1.70 Å and its shortest new contact is Pd–S at 2.41 Å)."]}, "run_times": {"this_property": ["The learned potential PET-OMat, relaxations of a supercell with a vacancy (59 atoms, 1 defect position): 43 s on 16 vCPUs (AMD EPYC).", "r²SCAN+rVV10 relaxation in a fixed cell, 10 runs (9 k-points): from 36 s (59 atoms, 8 steps) to 64 s (59 atoms, spin-polarised, 5 steps) on 16 vCPUs (AMD EPYC), summing to 8.3 min.", "r²SCAN+rVV10 single point, 22 runs (59 atoms): from 21 s (9 k-points) to 75 s (9 k-points, spin-polarised) on 16 vCPUs (AMD EPYC), summing to 16 min.", "r²SCAN+rVV10 single point, 2 runs (10 atoms): 10 s (90 k-points) and 14 s (54 k-points) on 4 vCPUs (AMD EPYC).", "Together these used 6.8 vCPU-hours.", "Its runs, timed or not, include those on the perfect crystal, but not any shared ones behind its element's energy."]}}